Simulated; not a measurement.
{"formula": "Pd3Te2", "space_group": "R32", "property": "phonon-limited electrical resistivity", "method": {"name": "Harmonic phonons and their coupling to the electrons by linear response in r²SCAN, without spin–orbit coupling, and then the Boltzmann equation, whose result our own script scales to the converged plasma energy", "program": "dft", "known_error": "In our tests it gave 0.35 to 1.6 times the measured resistivities of 37 compounds, and typically 0.85 times."}, "notes": ["The mesh of phonons stands for a supercell 14 Å wide. The electrons' smearing of 0.4 eV, with which the phonons were calculated, can hide a weak charge-density wave. For the sums over the Fermi surface, the phonons and their coupling were interpolated onto a much denser mesh.", "The resistivity that is given without an axis is the inverse of the conductivity's mean over directions, the mean free path is a mean too, and the plasma energy a root mean square.", "In our tests on 20 superconductors, λ in r²SCAN was typically 1.5 times the value inferred from experiment."], "caution": "Some of these results are doubtful; see the notes after them.", "structure": {"cell": {"a": 6.8, "c": 8.066}, "sites": [["Pd", "9d", 0.2451, 0, 0], ["Te", "6c", 0, 0, 0.2611]], "relaxed_in": "r²SCAN", "starting_structure": "a calculated one from the Open Quantum Materials Database"}, "values": {"resistivity_300K_microohm_cm": 18, "resistivity_by_axis_300K_microohm_cm": {"a": 18, "c": 18}, "resistivity_rise_300K_percent_per_K": 0.35, "resistivity_77K_microohm_cm": 3.3, "resistivity_of_8nm_wire_along_best_of_three_axes_300K_microohm_cm": 36, "current_weighted_mean_free_path_300K_nm": 13, "drude_lifetime_300K_fs": 19, "electronic_thermal_conductivity_by_wiedemann_franz_300K_W_per_m_K": 40, "plasma_energy_eV": 3.7, "plasma_energy_by_axis_eV": {"a": 3.7, "c": 3.8}, "root_mean_square_fermi_speed_1e6_m_per_s": 0.59, "states_of_both_spins_at_fermi_level_per_eV_per_atom": 0.33, "electron_phonon_coupling_lambda": 0.2, "transport_electron_phonon_coupling": 0.22, "phonon_energy_below_which_half_of_the_transport_coupling_lies_meV": 14, "phonon_energy_below_which_half_of_the_resistivity_at_77K_lies_meV": 11}, "ground_state": {"method": "r²SCAN", "program": "dft", "energy_above_hull_meV_per_atom": 0, "magnetic_order": "none"}, "notes_on_the_results": {"notes": ["In μΩ cm, the resistivity is 1207 times the transport coupling, λ_tr, over the square of the plasma energy in eV, times 0.97 for how fully 300 K excites the phonons, and times 0.99 for the rest: the current favours the states that scatter least, and the bands change within kT of the Fermi level. The rise with temperature and the value at 77 K are by Ziman's formula, which at 77 K lay 10 to 80% above the full Boltzmann equation in our tests.", "The wire is a square one along c, the best of three directions at right angles, whose walls scatter every electron diffusely. Wires in other directions may differ: in our two tests on cubic metals, they gave up to 7% more in NiAl, and about twice as much in ReO₃.", "The mean free path isn't scaled to the converged plasma energy, and its convergence with the mesh for the Fermi surface wasn't checked. With an eighth of the points on the mesh for the Fermi surface, the resistivity comes out within 1%, and the wire's differs by under 1%. The full mesh's density of states is within 3% of the converged one. The phonons' own mesh wasn't refined. The phonons were calculated directly at none of the wavevectors that would double the primitive cell, so an instability there could be missed."]}, "run_times": {"this_property": ["r²SCAN single point, 2 runs (5 atoms): 5 s (108 k-points) and 26 s (864 k-points) on 4 vCPUs (Intel Xeon).", "r²SCAN relaxation (5 atoms, 500 k-points, 2 steps): 20 s on 4 vCPUs (Intel Xeon).", "r²SCAN DFPT electron–phonon coupling with its ground state, Boltzmann resistivity and Eliashberg equations (5 atoms, 6×6×6 k-mesh, 3×3×3 q-mesh, 18×18×18 fine k- and q-mesh): 7.4 min on 60 vCPUs (Intel Xeon).", "Together these used 7.4 vCPU-hours."]}}